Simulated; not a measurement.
{"formula": "Cu2ZnSnS4", "space_group": "Pmn2_1", "property": "point defect", "of": {"defect": "Zn on Sn's site"}, "method": {"name": "HSE06 supercell at one k-point, with the atoms held where r²SCAN left them after a search in PBEsol, and corrected for its size", "program": "VASP 6.6.1, with our DFT code for the band gap and the permittivities, and pydefect 0.10.1 for the correction", "known_error": "This sort of defect wasn't checked systematically, but donors' levels deeper than 0.1 eV were 0.3 eV from measured ones on average, and anion vacancies' 0.5 eV."}, "notes": ["VASP then ran HSE06 on three of the defect's structures and on the perfect cell, with the atoms held. Those are the states that were stable in r²SCAN or might become so, and the hybrid hasn't tested any other charge. The valence-band top is the perfect cell's highest level, moved by r²SCAN's step from its k-point to the true top, and the gap of 1.2 eV is HSE06's by our DFT code. These values leave out spin–orbit coupling, which hardly changes the ground state's gap.", "Only the nearest neighbours are listed, so longer bonds may be left out.", "The remaining notes are on the crystal's structure and ground state.", "A real form can lie above another if it is made at high pressure or temperature. DFT can also misrank two forms, as r²SCAN puts rutile above anatase, and hcp Co above bcc.", "r²SCAN puts Cu's and Ag's filled d levels too high, so such a compound's gap is typically 0.6 to 1.1 eV too narrow, and can close."], "caution": "Some of these results are doubtful; see the notes after them.", "structure": {"cell": {"a": 7.607, "b": 6.615, "c": 6.304}, "sites": [["Cu", "4b", 0.2508, 0.1683, 0], ["Zn", "2a", 0, 0.3341, 0.4953], ["Sn", "2a", 0, 0.664, 0.9957], ["S", "2a", 0, 0.3177, 0.867], ["S", "2a", 0, 0.671, 0.383], ["S", "4b", 0.2432, 0.1554, 0.3628]], "relaxed_in": "r²SCAN", "starting_structure": "a calculated one from the Materials Project"}, "values": {"host_band_gap_eV": 1.22, "stable_charges": [0, -1, -2], "transition_levels": [{"charges": "0/-1", "above_valence_band_eV": null, "below_conduction_band_eV": null}, {"charges": "-1/-2", "above_valence_band_eV": null, "below_conduction_band_eV": null}]}, "ground_state": {"method": "r²SCAN", "program": "our DFT code", "energy_above_hull_meV_per_atom": 10, "magnetic_order": "none"}, "notes_on_the_results": {"notes": ["Charges from +2 to −2 were calculated, in a supercell of 64 atoms whose images lie 11.9 Å apart. There, at one mean-value k-point, away from Γ, VASP relaxed twelve defect structures with PBEsol, and then, with r²SCAN, the best at each charge that the defect held. A relaxation stops, often at its first step in the second functional, once it is predicted to gain under 4 meV more in the first or 8 meV in the second, and that gain is counted. One that runs out of steps may have up to 50 meV left. The size correction (after Kumagai and Oba) uses a static permittivity of 9.9 to 11.2 by axis, from our DFT code's perturbation theory with r²SCAN. That functional gives this crystal a direct gap of only 0.39 eV, so the permittivity is a rough one, from a coarse k-mesh that avoids the points of high symmetry.", "A carrier is widely spread in the hybrid. In so small a cell its exchange with itself and the size correction then make its level too deep, so that isn't settled. In our tests such acceptors came out 0.15 to 0.35 eV deeper than measured.", "As the Fermi level rises through the gap, the defect's charge goes from 0 to −1, then −2. (0/−1) isn't settled, and came out 0.23 eV above the valence-band top and 0.99 eV below the conduction-band bottom. (−1/−2) isn't settled, and came out 0.57 eV above the valence-band top and 0.65 eV below the conduction-band bottom. No positive state was found to be stable in the gap.", "Counting from the valence-band top, the study from r²SCAN's energies, in the same gap, has (0/−1) at 0.09 eV; (−1/−2) at 0.40 eV.", "At a charge of −2, it has 4 S at 2.34 Å, where Sn had 4 S at 2.44 Å. At a charge of −1, with one unpaired electron and 43% of the atoms' spin on six Cu and two S, it has 4 S at 2.34 Å, where Sn had 4 S at 2.44 Å. At a charge of 0, it has 4 S at 2.34 Å, where Sn had 4 S at 2.44 Å.", "At a charge of 0 and −1 a carrier has a wide orbital, which in so small a cell gains up to 0.10 eV too much by exchange with itself, so it may be bound that much less.", "The remaining notes are on the crystal's structure and ground state.", "Another structure of this formula, a measured one (COD 4328658) in space group I-4, lies 8 meV per atom below the crystal."]}, "run_times": {"this_property": ["Our DFT code, r²SCAN single point (16 atoms, 36 k-points): 27 s on 4 vCPUs (Intel Xeon).", "Our DFT code, HSE06 single point (16 atoms, 54 k-points): 2.9 min on 16 vCPUs (AMD EPYC).", "Our DFT code, r²SCAN single point with band energies (16 atoms, 64 k-points, bands at 4 k-points): 48 s on 4 vCPUs (Intel Xeon).", "Our DFT code, r²SCAN DFPT permittivity and Born charges with their ground state (16 atoms, 36 k-points): 5.3 min on 16 vCPUs (AMD EPYC).", "Our DFT code, r²SCAN DFPT Γ-point phonons with their ground state (16 atoms, 36 k-points): 75 min on 16 vCPUs (AMD EPYC).", "pydefect, finite-size charge corrections, 12 runs: 2 to 3 s each on 4 vCPUs, summing to 29 s.", "Its runs, timed or not, include those on the perfect crystal, and the semilocal search for the defect's structures."]}}